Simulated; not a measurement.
{"reaction": "CFCl3 → CCl3 + F", "what": "Loss of F from trichlorofluoromethane as a radical, in the gas", "about": "Each species is calculated as one uncharged molecule in vacuum, in its lowest form found, whatever its form in a real solid, liquid or vapour. Molecules are chosen to fill series, and some have never been made.", "series": ["Loss of F from MFCl3 as a radical, in the gas", "Loss of X from CCl3X as a radical, in the gas", "Loss of F from CFZ3 as a radical, in the gas", "Loss of F from CFₙCl₄₋ₙ as a radical, in the gas"], "method": {"program": "The DFT code, in Gaussian basis sets, with all electrons and scalar relativity (X2C).", "structures": "Shapes, conformers and spins were searched with the learned potential OrbMol-v2. The lowest few of each spin were then relaxed in PBE0-D3(BJ), which also gave the harmonic vibrations. That used x2c-TZVPPall on C and H, and the energies' basis on other atoms.", "energies": "Single points on those structures, each with a search for lower electronic states, in x2c-TZVPPall (quadruple zeta from K on) with added diffuse functions, and with no counterpoise correction. Open shells are unrestricted, and so is a singlet where that lowers it. Each species has the spin that is lowest in ωB97M-V, which is the main method. ωB97M(2) is a double hybrid.", "CCSD(T)": "On restricted Hartree–Fock orbitals, in x2c-TZVPPall, plus MP2's change on going to x2c-QZVPPall with added diffuse functions. Hf to Hg instead have cc-pwCVTZ-PP and cc-pwCVQZ-PP, with core potentials. The valence is correlated, with any shells just under it, and the rest is frozen. It isn't extrapolated to a complete basis.", "thermal_terms": "An ideal gas at 1 bar, of rigid rotors with PBE0-D3(BJ)'s unscaled harmonic vibrations. The entropy of modes under about 100 cm⁻¹ is damped by Grimme's formula. Only one conformer counts, so entropies and free energies of floppy molecules are rough. All the methods share these terms, and the spin–orbit shift.", "charges_and_bond_orders": "Intrinsic charges and spin populations come from the DFT code's own form of intrinsic atomic orbitals, and bond orders are Wiberg–Mayer indices in similar orbitals.", "spin_orbit_coupling": "Only degenerate radicals' first-order lowering is counted, from their PBE0 orbitals, or for a free atom from the DFT code's built-in PBE atom."}, "check_against_measurements": "On 36 measured main-group bond enthalpies (nearly all to H, halogens or alkyls, and none of them to Ga or In), ωB97M-V is off by a mean of 10 kJ/mol (3.1%), and passes the marks that were set beforehand. Its changes between like molecules are 18% off, and 40 of the 40 clear ones have the right sign. The other methods' mean errors are PBE0-D3(BJ) 4.7% on 39, r²SCAN-D4 5.4% on 39, ωB97M(2) 3.3%, CCSD(T) 3.3% on 38. Cases that the two ωB97M functionals were probably fitted to don't count for those.", "check_of_the_search": "Of 139 random reactions that were searched again, with 2.5 times the effort and other random starts, 0 of 263 species and 2 of 32 saddles came out over 4 kJ/mol lower. The largest fall in a barrier was 41 kJ/mol (13%). The reaction enthalpies moved by a mean of 0.1 kJ/mol (0.04%). That leaves out 1 whose repeat hadn't ended.", "products_less_reactants": {"enthalpy_at_298_K_kJ_per_mol": {"ωB97M-V": 441.9, "PBE0-D3(BJ)": 420.6, "r²SCAN-D4": 423.6, "ωB97M(2)": 438.6, "CCSD(T)": 436.0}, "agreement": "The 5 values agree on its sign. They span 21 kJ/mol, or 5% of ωB97M-V's.", "its_parts_kJ_per_mol": {"ωB97M-V electronic energy": 449.5, "spin–orbit shift": -1.7, "PBE0-D3(BJ) zero-point energy": -10.6, "heating to 298 K": 4.7}, "PBE0-D3(BJ)_entropy_at_298_K_J_per_mol_K": 151, "ωB97M-V_Gibbs_energy_at_1_bar_kJ_per_mol": {"298 K": 397, "500 K": 366, "700 K": 335}, "D3(BJ)_dispersion's_part_of_PBE0's_value_kJ_per_mol": 2.2}, "the_broken_bond_in_PBE0-D3(BJ)": {"ligand": "F", "distances_Å": {"C–F": 1.334}, "bond_order": 0.91, "relaxed_force_constant_N_per_m": 527, "ligand's_intrinsic_charge_e": -0.26, "ligand's_Bader_charge_e": -0.64, "electronic_energy_to_part_the_unrelaxed_fragments_kJ_per_mol": 455, "their_relaxation_afterwards_kJ_per_mol": {"the rest": -27, "the ligand": 0}}, "ceilings_on_the_rate": {"method": "A rough ceiling, as no path was searched: the equilibrium constant, times the rate at which the two products would rejoin if every collision of hard spheres 5 Å across did so, and at most kT/h. A barrier to rejoining, a change of spin or the need to line up makes the real rate lower, perhaps by powers of ten. It's the forward rate alone, in the high-pressure limit, so a small molecule at a reactor's pressure can be far slower, and a surface far faster. The rates aren't checked against measurements, and an error of 10 kJ/mol changes one 8-fold at 300 °C. The methods share their entropies, whose error can be tenfold too, and isn't in the spread.", "200 °C": {"log10_of_the_rate_per_s": {"ωB97M-V": -30.9, "PBE0-D3(BJ)": -28.5, "r²SCAN-D4": -28.9, "ωB97M(2)": -30.5, "CCSD(T)": -30.2}, "spread_across_methods_in_powers_of_ten": 2.4, "in_ωB97M-V": {"set_by": "the products' parting", "ΔH_kJ_per_mol": 443, "log10_of_the_prefactor_of_exp(−ΔH/RT)_per_s": 18.0}}, "300 °C": {"log10_of_the_rate_per_s": {"ωB97M-V": -22.4, "PBE0-D3(BJ)": -20.5, "r²SCAN-D4": -20.7, "ωB97M(2)": -22.1, "CCSD(T)": -21.9}, "spread_across_methods_in_powers_of_ten": 1.9, "in_ωB97M-V": {"set_by": "the products' parting", "ΔH_kJ_per_mol": 443, "log10_of_the_prefactor_of_exp(−ΔH/RT)_per_s": 18.0}}, "400 °C": {"log10_of_the_rate_per_s": {"ωB97M-V": -16.4, "PBE0-D3(BJ)": -14.8, "r²SCAN-D4": -15.0, "ωB97M(2)": -16.2, "CCSD(T)": -16.0}, "spread_across_methods_in_powers_of_ten": 1.7, "in_ωB97M-V": {"set_by": "the products' parting", "ΔH_kJ_per_mol": 443, "log10_of_the_prefactor_of_exp(−ΔH/RT)_per_s": 18.0}}}, "species": [{"species": "CFCl3", "name": "trichlorofluoromethane", "formula": "CCl3F", "spin": "singlet", "starts_relaxed": {"by the learned potential": 16, "by DFT, until clearly higher": 3}, "in_PBE0-D3(BJ)": {"bonds_to_the_centre": [{"ligand": "F", "count": 1, "distances_Å": {"C–F": 1.334}, "bond_order": 0.91, "relaxed_force_constant_N_per_m": 527, "ligand's_intrinsic_charge_e": -0.26}, {"ligand": "Cl", "count": 3, "distances_Å": {"C–Cl": 1.76}, "bond_order": 1.0, "relaxed_force_constant_N_per_m": 282, "ligand's_intrinsic_charge_e": -0.01}], "angles_degrees": {"Cl–C–Cl": [110], "Cl–C–F": [108, 109]}, "centre's_charge_e": {"intrinsic": 0.3, "Bader": 1.03}, "dipole_moment_D": 0.39, "highest_filled_level_eV": -9.14, "orbital_gap_eV": 7.77, "zero_point_energy_kJ_per_mol": 29.8, "entropy_at_298_K_J_per_mol_K": 310, "strongest_harmonic_infrared_bands_[cm⁻¹,km/mol]": [[544, 2], [841, 499], [1110, 172]], "atoms_Å": "C 0.000 0.000 0.000; F 0.987 -0.710 -0.548; Cl 0.513 1.681 0.101; Cl -0.323 -0.640 1.607; Cl -1.427 -0.149 -1.019"}}, {"species": "CCl3", "name": "carbon trichloride", "formula": "CCl3", "spin": "doublet", "⟨S²⟩_in_ωB97M-V": 0.754, "starts_relaxed": {"by the learned potential": 16, "by DFT, until clearly higher": 3}, "in_PBE0-D3(BJ)": {"bonds_to_the_centre": [{"ligand": "Cl", "count": 3, "distances_Å": {"C–Cl": 1.7}, "bond_order": 1.13, "relaxed_force_constant_N_per_m": 348, "ligand's_intrinsic_charge_e": 0.06}], "angles_degrees": {"Cl–C–Cl": [117]}, "centre's_charge_e": {"intrinsic": -0.17, "Bader": 0.38}, "centre's_intrinsic_spin_population": 0.76, "dipole_moment_D": 0.09, "highest_filled_level_eV": -6.47, "orbital_gap_eV": 3.98, "zero_point_energy_kJ_per_mol": 19.1, "entropy_at_298_K_J_per_mol_K": 302, "strongest_harmonic_infrared_bands_[cm⁻¹,km/mol]": [[922, 336]], "atoms_Å": "C 0.000 0.000 0.000; Cl -1.541 -0.713 0.072; Cl 0.753 0.385 1.475; Cl 0.338 0.998 -1.334"}}, {"species": "F", "name": "fluorine atom", "formula": "F", "smiles": "[F]", "spin": "doublet", "⟨S²⟩_in_ωB97M-V": 0.752}], "run_times": ["search over shapes, conformers and spins, with the learned potential OrbMol-v2, 2 runs (4 to 5 atoms): 14 to 15 s each on 4 vCPUs (AMD EPYC, Intel Xeon).", "PBE0-D3(BJ) relaxations and vibrations, in the DFT code, 3 runs (1 to 5 atoms): 4 to 131 s each on 4 vCPUs (AMD EPYC).", "single points in four functionals, with PBE0's charges and bond orders, in the DFT code, 3 runs (1 to 5 atoms): 3 to 40 s each on 4 vCPUs (AMD EPYC).", "CCSD(T) in a triple-zeta basis, and MP2 in a quadruple-zeta one, in the DFT code, 2 runs (4 to 5 atoms): 25 to 29 s each on 8 vCPUs (AMD EPYC).", "CCSD(T) in a triple-zeta basis, and MP2 in a quadruple-zeta one, in the DFT code (1 atoms): 4 s on 4 vCPUs (AMD EPYC).", "PBE0-D3(BJ) single points of the two unrelaxed fragments, in the DFT code (4 atoms): 7 s on 4 vCPUs (Intel Xeon)."]}